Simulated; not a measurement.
{"material": "amorphous SiO₂/largely crystalline HfO₂ with an oxide layer of 50% Ta and 50% Zr, at 10.9×10¹⁴ cations/cm²", "family": "thinner and thicker dipole layers between amorphous silica and largely crystalline hafnia", "design": {"dopant": "Ta", "codopant": "Zr", "share": 50, "cations": 12}, "added_cations_1e14_per_cm2": {"Ta": 5.44, "Zr": 5.44}, "method": "Learned potentials made this structure. NEP89 quenched the two films, and PET-MAD relaxed them, and then, with every mass set to 25 u, melted the middle of the stack at 5000 K, held it at 3200 K for 4.5 ps, cooled it to 1400 K in 9 ps and then to 100 K, and relaxed it. r²SCAN at 500 eV (PAW, Γ point, dipole correction) then relaxed it for up to 12 steps, towards 0.12 eV/Å. Atoms tagged 0 stayed where the potentials put them, and those tagged 2 moved as one body. The undoped stacks' and crystalline oxides' values were calculated beforehand in the DFT code, with the same PAW files. A threshold shift is the vacuum step of a blank, which is the same stack with a layer of HfO₂, less this stack's. The blank's layer has as many cations as this one. What HSE06 adds to the blank is taken from a blank with eight. No cell was tested for whether bonds still join the silica to the hafnia.", "check_against_measurements": "At this dose the method failed its check. With La, Al and Y, mean shifts from the blank were 0.37 V off, where predicting no shift gives 0.29, though the three came out in the measured order. From the stack with no layer, which wasn't the check's zero, they were 0.20 V off. The measured values were interpolated or scaled from other doses, and the other elements and quantities are unchecked at this one. Measured with Ta alone, in other stacks: about +0.1 V from a cap of unknown dose (Sato et al., VLSI Symposium 2008). No measured shift was compared for Zr.", "limits": "There is no silicon channel, gate metal or fixed charge, and the layer was put at the interface by hand. The potentials have no explicit long-range electrostatics. PET-MAD's energies favour large dipoles more than r²SCAN's do, so it probably exaggerates differences between layers. The slab's free faces can set its gap. The melt's height is fixed by an assumed volume for each oxide, which the added thickness mostly repeats.", "note": "This is one small glass. Its step scatters from glass to glass by 0.6 to 1.2 V, depending on the layer, so only the mean of many is a prediction. A state's shares are as the DFT code divides it among the atoms, and another division would give other shares.", "zero_of_the_shifts": "The blank only adds HfO₂ to HfO₂, which should shift nothing, yet its vacuum step lies 0.41 ± 0.05 V from that of the stack with no layer, for an unknown cause. So the zero of these shifts is unsure by about that much, and those from the blank were mostly more negative than the measured ones. This layer's mean shift is negative from the blank and positive from the stack with no layer, so the calculation doesn't show which way it moves a threshold.", "threshold_shift_of_all_cells_V": {"mean": -0.177, "standard_error": 0.065, "cells": 128, "mean_from_the_stack_with_no_layer": 0.232}, "r2SCAN": {"vacuum_step_hafnia_less_silica_eV": -1.186, "slab_gap_eV": 3.79, "highest_filled_state_shares": {"O": 0.96, "Si": 0.01, "Hf": 0.0, "Ta": 0.02, "Zr": 0.01}, "lowest_empty_state_shares": {"O": 0.39, "Si": 0.0, "Hf": 0.59, "Ta": 0.0, "Zr": 0.01}, "threshold_shift_V": 0.074, "largest_force_left_eV_per_angstrom": 0.067, "dopants": {"Ta": {"effective_coordination_number": 4.88, "oxygen_bond_angstrom": 1.931, "share_of_its_oxygens_on_Si": 0.33, "share_of_its_oxygens_on_Hf": 0.26}, "Zr": {"effective_coordination_number": 5.84, "oxygen_bond_angstrom": 2.121, "share_of_its_oxygens_on_Si": 0.19, "share_of_its_oxygens_on_Hf": 0.55}}, "Si_O_Si_bridges": 40, "oxygens_on_one_Si": 15, "O_O_bonds": 0}, "structure_from_the_learned_potentials": {"cell_angstrom": [10.5, 10.5, 31.0], "elements": "O O O Si O Si Si Si O O O O O O Si O Si Si O O O O O O Si O Si O O Si Si Si O Si O O O Si Si O O O O O O O O Si O O O Si O Si O O O O O O Si O Si O Si O Si O Si O Si O O O O O O O Hf O O O O O O Hf Hf Hf O Hf O Hf O O Hf O O O O O O O O O O Hf O O Hf O O O O Hf O Hf Hf O O O O Hf O Hf O O Hf O O O Hf Hf O O Hf Hf Hf Hf O Hf Hf O O Hf Ta O O Zr O O O O Ta Zr O O O Ta O O O Zr Zr O O O O O O Zr O O O Ta Ta O Zr O O O O Ta O", "tags": "101000111111111001111000110001010101111100111011101011100000001001110000112112112122122211111222121211211222112211112222212112211111212222212221111111111111111111111111111111111111111", "positions_angstrom": [[6.222, 7.719, 11.505], [4.009, 0.845, 5.774], [3.892, 3.063, 12.773], [4.506, 9.771, 5.889], [3.148, 3.468, 6.242], [2.521, 4.906, 6.838], [3.227, 5.196, 9.851], [9.254, 2.937, 9.298], [7.38, 8.829, 13.596], [1.878, 8.207, 12.202], [10.107, 0.35, 11.672], [10.132, 8.505, 13.572], [1.948, 5.945, 10.547], [0.08, 2.511, 10.129], [6.252, 0.479, 10.648], [4.399, 2.02, 8.135], [7.486, 9.611, 6.081], [5.418, 2.318, 9.266], [7.174, 0.455, 11.9], [4.811, 1.624, 10.733], [8.359, 6.624, 12.783], [7.993, 0.663, 5.94], [10.472, 0.589, 6.324], [8.596, 8.468, 5.667], [6.93, 7.422, 12.951], [7.196, 5.795, 10.167], [9.773, 7.464, 6.222], [3.448, 8.718, 5.178], [9.188, 4.302, 8.352], [3.408, 2.449, 11.392], [3.411, 1.947, 6.837], [6.946, 4.274, 10.598], [0.634, 7.739, 5.333], [0.549, 1.665, 11.474], [2.069, 1.305, 7.495], [1.564, 10.333, 14.007], [3.195, 3.628, 10.29], [9.538, 6.921, 13.854], [1.478, 7.495, 10.82], [8.204, 3.286, 10.489], [2.666, 6.396, 6.13], [0.243, 10.16, 8.72], [10.375, 7.847, 10.442], [5.863, 3.818, 9.43], [0.555, 2.476, 12.865], [9.349, 5.873, 6.15], [5.684, 9.676, 9.913], [1.351, 8.765, 13.685], [1.956, 8.243, 9.423], [8.902, 1.745, 8.218], [6.697, 1.348, 9.338], [9.834, 4.478, 6.863], [4.511, 5.917, 10.564], [6.092, 2.732, 15.794], [2.192, 1.406, 11.251], [1.863, 9.152, 7.018], [10.144, 7.732, 7.799], [6.03, 9.548, 5.308], [9.42, 3.087, 6.058], [0.948, 4.583, 7.012], [9.185, 1.55, 6.618], [3.348, 5.159, 8.196], [5.89, 6.75, 10.269], [7.209, 9.273, 7.644], [2.166, 7.961, 5.904], [1.664, 3.794, 14.926], [0.364, 8.54, 9.021], [6.232, 4.19, 12.035], [1.078, 0.036, 7.38], [4.611, 9.432, 7.487], [5.838, 8.989, 8.442], [5.655, 7.423, 8.83], [8.2, 0.57, 21.732], [4.297, 4.78, 18.374], [1.625, 4.224, 25.769], [5.666, 2.427, 20.227], [0.443, 7.612, 22.133], [4.064, 0.715, 25.819], [9.604, 0.739, 20.286], [8.677, 5.598, 20.684], [1.66, 2.478, 23.813], [1.443, 4.048, 18.567], [1.624, 0.724, 25.766], [6.877, 7.719, 25.77], [0.57, 2.178, 19.958], [5.502, 4.219, 24.296], [0.253, 4.221, 24.294], [8.17, 5.968, 25.394], [0.541, 4.181, 21.981], [7.046, 2.342, 21.696], [3.708, 0.732, 18.412], [1.809, 5.938, 21.71], [5.709, 7.729, 22.154], [4.067, 4.217, 25.82], [5.501, 0.717, 24.297], [9.314, 0.72, 25.822], [1.261, 0.13, 18.124], [1.662, 9.469, 23.812], [2.805, 1.652, 16.162], [9.317, 4.219, 25.819], [0.142, 9.427, 20.351], [8.715, 0.961, 18.535], [9.633, 2.472, 24.004], [2.96, 7.742, 21.94], [5.708, 6.064, 20.198], [8.168, 9.467, 25.395], [9.638, 9.472, 24.006], [4.385, 2.467, 24.006], [6.985, 9.432, 21.64], [3.127, 4.173, 21.922], [6.912, 5.97, 23.811], [9.636, 5.97, 24.0], [0.266, 2.046, 16.595], [4.47, 4.222, 20.33], [8.224, 7.793, 21.862], [10.067, 4.164, 19.887], [8.167, 2.469, 25.397], [4.386, 9.466, 24.004], [6.913, 9.464, 23.813], [6.876, 4.221, 25.767], [1.626, 7.718, 25.763], [8.941, 1.266, 16.555], [1.662, 5.966, 23.807], [9.608, 7.591, 20.369], [2.976, 9.358, 19.995], [4.387, 5.967, 24.004], [0.25, 0.723, 24.296], [0.49, 0.782, 22.163], [5.724, 0.693, 22.147], [6.054, 4.22, 22.069], [4.399, 0.772, 20.356], [1.854, 2.472, 21.658], [9.318, 7.718, 25.816], [5.514, 9.472, 20.204], [0.253, 7.718, 24.291], [5.505, 7.717, 24.297], [2.917, 5.966, 25.392], [2.916, 2.469, 25.395], [4.066, 7.716, 25.82], [7.046, 6.069, 21.701], [2.918, 9.466, 25.394], [6.91, 2.468, 23.814], [6.873, 0.718, 25.767], [4.345, 7.693, 20.459], [1.751, 5.665, 14.949], [3.624, 9.527, 16.477], [8.128, 9.233, 19.826], [1.122, 1.81, 14.676], [7.082, 5.492, 16.995], [5.868, 6.414, 13.68], [8.546, 9.732, 16.563], [1.396, 7.844, 18.056], [4.531, 0.748, 16.545], [1.936, 2.082, 18.048], [9.466, 0.881, 14.543], [8.692, 2.831, 20.714], [2.997, 0.702, 21.789], [4.907, 4.733, 13.376], [7.678, 2.673, 15.972], [6.122, 0.082, 17.551], [8.932, 6.775, 15.345], [8.782, 10.241, 13.084], [1.691, 9.462, 21.693], [0.596, 5.778, 16.587], [1.85, 7.719, 14.772], [5.567, 1.331, 15.028], [6.383, 7.887, 17.542], [3.274, 5.552, 13.611], [5.227, 2.54, 17.143], [2.167, 5.906, 18.13], [0.268, 5.904, 13.696], [5.514, 4.042, 14.999], [0.57, 6.081, 19.998], [2.551, 9.262, 18.054], [7.421, 9.322, 17.966], [3.142, 2.548, 19.984], [5.174, 6.189, 17.274], [8.994, 7.299, 18.35], [3.268, 5.958, 16.338], [9.284, 4.389, 18.106], [3.947, 7.536, 18.401], [8.921, 5.937, 17.081], [3.115, 5.945, 20.179]]}, "structure_after_r2SCAN": {"cell_angstrom": [10.5, 10.5, 31.0], "elements": "O O O Si O Si Si Si O O O O O O Si O Si Si O O O O O O Si O Si O O Si Si Si O Si O O O Si Si O O O O O O O O Si O O O Si O Si O O O O O O Si O Si O Si O Si O Si O Si O O O O O O O Hf O O O O O O Hf Hf Hf O Hf O Hf O O Hf O O O O O O O O O O Hf O O Hf O O O O Hf O Hf Hf O O O O Hf O Hf O O Hf O O O Hf Hf O O Hf Hf Hf Hf O Hf Hf O O Hf Ta O O Zr O O O O Ta Zr O O O Ta O O O Zr Zr O O O O O O Zr O O O Ta Ta O Zr O O O O Ta O", "tags": "101000111111111001111000110001010101111100111011101011100000001001110000112112112122122211111222121211211222112211112222212112211111212222212221111111111111111111111111111111111111111", "positions_angstrom": [[6.089, 7.65, 11.533], [4.009, 0.845, 5.774], [3.864, 2.934, 12.734], [4.506, 9.771, 5.889], [3.148, 3.468, 6.242], [2.521, 4.906, 6.838], [3.189, 5.136, 9.834], [9.254, 2.935, 9.294], [7.336, 8.699, 13.561], [1.871, 8.061, 12.175], [10.089, 0.197, 11.53], [10.066, 8.289, 13.461], [1.884, 5.862, 10.488], [0.081, 2.461, 10.091], [6.22, 0.455, 10.644], [4.399, 2.02, 8.135], [7.486, 9.611, 6.081], [5.434, 2.295, 9.253], [7.15, 0.385, 11.888], [4.802, 1.582, 10.701], [8.254, 6.494, 12.659], [7.993, 0.663, 5.94], [10.472, 0.589, 6.324], [8.596, 8.468, 5.667], [6.843, 7.299, 12.941], [7.152, 5.779, 10.17], [9.773, 7.464, 6.222], [3.448, 8.718, 5.178], [9.188, 4.302, 8.352], [3.37, 2.361, 11.34], [3.411, 1.947, 6.837], [6.937, 4.253, 10.596], [0.634, 7.739, 5.333], [0.517, 1.529, 11.388], [2.069, 1.305, 7.495], [1.473, 10.124, 13.943], [3.173, 3.566, 10.264], [9.457, 6.714, 13.72], [1.442, 7.412, 10.778], [8.215, 3.292, 10.491], [2.666, 6.396, 6.13], [0.243, 10.16, 8.72], [10.35, 7.813, 10.42], [5.883, 3.792, 9.405], [0.47, 2.287, 12.797], [9.349, 5.873, 6.15], [5.664, 9.653, 9.913], [1.272, 8.555, 13.641], [1.938, 8.204, 9.413], [8.902, 1.745, 8.218], [6.706, 1.318, 9.342], [9.834, 4.478, 6.863], [4.464, 5.866, 10.531], [5.898, 2.442, 15.705], [2.171, 1.305, 11.172], [1.863, 9.152, 7.018], [10.144, 7.732, 7.799], [6.03, 9.548, 5.308], [9.42, 3.087, 6.058], [0.948, 4.583, 7.012], [9.185, 1.55, 6.618], [3.348, 5.159, 8.196], [5.831, 6.716, 10.257], [7.209, 9.273, 7.644], [2.166, 7.961, 5.904], [1.612, 3.549, 14.777], [0.355, 8.541, 9.022], [6.19, 4.113, 12.013], [1.078, 0.036, 7.38], [4.611, 9.432, 7.487], [5.838, 8.989, 8.442], [5.655, 7.423, 8.83], [7.922, 0.191, 21.563], [4.077, 4.418, 18.219], [1.337, 3.823, 25.588], [5.413, 2.032, 20.058], [0.165, 7.224, 21.96], [3.776, 0.314, 25.638], [9.356, 0.36, 20.148], [8.423, 5.222, 20.5], [1.372, 2.076, 23.632], [1.241, 3.694, 18.443], [1.336, 0.323, 25.585], [6.589, 7.317, 25.589], [0.322, 1.802, 19.794], [5.214, 3.817, 24.115], [-0.034, 3.819, 24.113], [7.882, 5.566, 25.213], [0.266, 3.794, 21.806], [6.782, 1.96, 21.517], [3.524, 0.357, 18.26], [1.548, 5.558, 21.534], [5.439, 7.331, 21.978], [3.779, 3.816, 25.639], [5.214, 0.315, 24.116], [9.027, 0.319, 25.641], [1.063, -0.239, 17.93], [1.374, 9.067, 23.631], [2.629, 1.376, 16.066], [9.03, 3.818, 25.639], [-0.096, 9.045, 20.179], [8.514, 0.577, 18.373], [9.345, 2.07, 23.823], [2.688, 7.362, 21.772], [5.482, 5.702, 20.0], [7.88, 9.066, 25.214], [9.35, 9.071, 23.825], [4.097, 2.066, 23.826], [6.728, 9.044, 21.462], [2.853, 3.795, 21.747], [6.624, 5.568, 23.63], [9.348, 5.568, 23.82], [0.094, 1.785, 16.496], [4.219, 3.836, 20.162], [7.955, 7.405, 21.685], [9.817, 3.794, 19.722], [7.879, 2.068, 25.216], [4.099, 9.065, 23.823], [6.625, 9.062, 23.632], [6.589, 3.82, 25.586], [1.338, 7.316, 25.582], [8.784, 0.957, 16.413], [1.375, 5.564, 23.627], [9.36, 7.218, 20.208], [2.742, 9.0, 19.842], [4.099, 5.565, 23.823], [-0.037, 0.321, 24.116], [0.203, 0.398, 21.985], [5.45, 0.308, 21.976], [5.772, 3.838, 21.88], [4.144, 0.378, 20.225], [1.585, 2.086, 21.494], [9.03, 7.316, 25.635], [5.268, 9.097, 20.043], [-0.034, 7.317, 24.111], [5.217, 7.315, 24.116], [2.63, 5.565, 25.211], [2.629, 2.067, 25.214], [3.779, 7.315, 25.639], [6.787, 5.682, 21.515], [2.63, 9.064, 25.213], [6.622, 2.066, 23.633], [6.586, 0.316, 25.586], [4.096, 7.323, 20.295], [1.644, 5.413, 14.807], [3.423, 9.221, 16.298], [7.889, 8.866, 19.663], [1.0, 1.58, 14.604], [6.945, 5.176, 16.82], [5.822, 6.27, 13.705], [8.402, 9.428, 16.364], [1.224, 7.475, 17.932], [4.357, 0.422, 16.407], [1.739, 1.732, 17.932], [9.39, 0.666, 14.422], [8.434, 2.451, 20.546], [2.718, 0.318, 21.643], [4.854, 4.59, 13.364], [7.488, 2.334, 15.839], [5.948, -0.294, 17.347], [8.827, 6.514, 15.196], [8.759, 10.051, 12.95], [1.437, 9.071, 21.517], [0.455, 5.449, 16.422], [1.705, 7.484, 14.735], [5.326, 1.102, 14.883], [6.228, 7.548, 17.332], [3.211, 5.401, 13.507], [5.069, 2.194, 17.063], [1.991, 5.537, 17.984], [0.176, 5.685, 13.528], [5.356, 3.835, 15.006], [0.327, 5.71, 19.839], [2.36, 8.907, 17.874], [7.28, 8.976, 17.764], [2.898, 2.154, 19.84], [5.025, 5.839, 17.142], [8.815, 6.978, 18.162], [3.116, 5.647, 16.21], [9.102, 4.052, 17.922], [3.784, 7.198, 18.244], [8.779, 5.614, 16.902], [2.889, 5.579, 20.026]]}, "run_times": ["melt and quench of 2 cells with the learned potential PET-MAD, 64 runs (183 atoms): 2,191 to 5,471 s each on 4 vCPUs (AMD EPYC, Intel Xeon).", "r²SCAN relaxation, 128 runs (183 atoms): 156 to 1,100 s each on 16 vCPUs (AMD EPYC, Intel Xeon).", "HSE06 single point, 4 runs (183 atoms): 549 to 808 s each on 16 vCPUs (AMD EPYC)."]}